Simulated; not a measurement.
{"formula": "Fe10OF19", "space_group": "P1", "property": "magnetic ground state among collinear orders", "method": {"name": "r²SCAN+U (U = 2.5 eV on Fe)", "program": "dft", "known_error": "On oxides and halides with a U in our tests, it told rightly whether a magnet has a net moment or is an antiferromagnet in 158 of 184, missed measured ordered moments by 0.3 μB on average, and gave an order to 10 of 11 that really have none. Its competing phases and elements may have used any of our builds. Put on one zero, their energies agreed within 0.13 meV per atom in nine of ten, but about one magnetic run in fifty ended in another state."}, "notes": ["The moments are spins alone, and a site's is that within a sphere whose radius is about 0.4 of its atom's shortest bond.", "A label such as Fe1 counts that element's sites, in the structure's order.", "In our tests on five chlorides and bromides, the gap in r²SCAN with a U was up to 1.5 eV too narrow. We have tested no fluoride, whose gap may be several eV too narrow."], "caution": "Some of these results are doubtful; see the notes after them.", "values": {"magnetic_order": "ferrimagnetic", "kind_of_order_is_decided_in_this_method": true, "net_moment_μB_per_formula_unit": 1.0, "magnetisation_T": 0.032, "site_moments_μB": {"Fe1": 3.45, "Fe2": 3.45, "Fe3": 3.44, "Fe4": -3.44, "Fe5": -3.43, "Fe6": -3.44, "Fe7": -3.42, "Fe8": -3.32, "Fe9": 3.83, "Fe10": 3.45, "O": 0.23, "F5": 0.04, "F19": 0.04}, "list_of_orders": [{"order": "the ground state's order (spins opposed in none of the Fe10–Fe9 pairs at 3.06 Å, none of the Fe4–Fe7 pairs at 3.29 Å, none of the Fe1–Fe2 pairs at 3.32 Å, all of the Fe8–Fe9 pairs at 3.48 Å, all of the Fe3–Fe5 pairs at 3.74 Å and all of the Fe10–Fe4 pairs at 3.75 Å)", "energy_meV_per_magnetic_atom": -37}, {"order": "spins opposed in all of the Fe10–Fe9 pairs at 3.06 Å, none of the Fe4–Fe7 pairs at 3.29 Å, none of the Fe1–Fe2 pairs at 3.32 Å, all of the Fe8–Fe9 pairs at 3.48 Å, all of the Fe3–Fe5 pairs at 3.74 Å and none of the Fe10–Fe4 pairs at 3.75 Å", "energy_meV_per_magnetic_atom": -37}, {"order": "spins opposed in all of the Fe10–Fe9 pairs at 3.06 Å, none of the Fe4–Fe7 pairs at 3.29 Å, none of the Fe1–Fe2 pairs at 3.32 Å, all of the Fe8–Fe9 pairs at 3.48 Å, all of the Fe3–Fe5 pairs at 3.74 Å and all of the Fe10–Fe4 pairs at 3.75 Å", "energy_meV_per_magnetic_atom": -36}, {"order": "parallel spins", "energy_meV_per_magnetic_atom": 0}]}, "structure": {"cell": {"a": 4.708, "b": 5.733, "c": 13.606, "alpha": 81.2, "beta": 89.77, "gamma": 89.65}, "sites": [["Fe", "1a", 0, 0, 0], ["Fe", "1a", -0.0027, 0.4091, 0.7997], ["Fe", "1a", 0.006, 0.8105, 0.5941], ["Fe", "1a", 0.4962, 0.5036, 0.0011], ["Fe", "1a", 0.4986, 0.3111, 0.5995], ["Fe", "1a", 0.5003, 0.9062, 0.7986], ["Fe", "1a", 0.5021, 0.0982, 0.1997], ["Fe", "1a", 0.5117, 0.6941, 0.3956], ["Fe", "1a", 0.9793, 0.2301, 0.3954], ["Fe", "1a", 0.9847, 0.5991, 0.2077], ["O", "1a", 0.7993, 0.5044, 0.346], ["F", "1a", 0.1942, 0.6781, 0.0629], ["F", "1a", 0.1959, 0.4894, 0.6586], ["F", "1a", 0.2008, 0.9051, 0.451], ["F", "1a", 0.1987, 0.0857, 0.8585], ["F", "1a", 0.2052, 0.2654, 0.2687], ["F", "1a", 0.2864, 0.3806, 0.4625], ["F", "1a", 0.2962, 0.181, 0.0608], ["F", "1a", 0.2993, 0.5861, 0.8592], ["F", "1a", 0.3025, 0.9882, 0.656], ["F", "1a", 0.3012, 0.7806, 0.2575], ["F", "1a", 0.6891, 0.637, 0.5426], ["F", "1a", 0.6991, 0.8231, 0.9391], ["F", "1a", 0.7021, 0.416, 0.1399], ["F", "1a", 0.7013, 0.2284, 0.7378], ["F", "1a", 0.7143, 0.0196, 0.3398], ["F", "1a", 0.7961, 0.3227, 0.9393], ["F", "1a", 0.7983, 0.919, 0.1393], ["F", "1a", 0.8041, 0.7324, 0.7369], ["F", "1a", 0.8022, 0.1385, 0.5317]], "relaxed_in": "r²SCAN+U (U = 2.5 eV on Fe)", "starting_structure": "a calculated one from the Materials Project"}, "ground_state": {"method": "r²SCAN+U", "program": "dft", "energy_above_hull_meV_per_atom": 15}, "notes_on_the_results": {"notes": ["By their coarse meshes of k-points, the list's energies can be several meV off.", "Spins are parallel out to 3.36 Å, and opposed in all of the Fe8–Fe9 pairs at 3.44 Å and in all of the Fe10–Fe8 pairs at 3.49 Å. The pairs that F bridges at over 140° are Fe–F–Fe at 3.78 Å (141°), all opposed.", "This is the lowest state found from 52 collinear starts. The list's distances and energies, per Fe, are from rougher runs with fewer k-points, on the structure relaxed from parallel spins. With the two compared states relaxed and with the full k-points, this state lies 39 meV per Fe below parallel spins. The list leaves out further states, from −36 up.", "The electrons with a U may settle in several states, and this is the lowest that a search found in this cell."]}}